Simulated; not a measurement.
{"formula": "SeO2", "space_group": "Pmc2_1", "property": "Seebeck coefficient against doping and temperature", "of": {"carriers": "electrons"}, "method": {"name": "Boltzmann equation at a constant relaxation time, on r²SCAN's bands with spin–orbit coupling and without rVV10", "program": "The DFT code and BoltzTraP2 26.3.1"}, "notes": ["BoltzTraP2 interpolated the bands from 265 k-points that symmetry leaves distinct, and misses further points near the edges by about 1 meV.", "Each mass is that of one parabolic band with as many electrons and the same conductivity or Seebeck coefficient.", "The values without an axis are for grains of all orientations side by side.", "While one sign of carrier conducts, the coefficient depends on how the relaxation time changes with energy, and not on its length. The second set of values has scattering in proportion to the density of states, which in doped crystals missed measurements by more, nearly always falling short, and sometimes had the wrong sign.", "Doping only moves the Fermi level in the static crystal's bands, which is crude at 10²¹ per cm³. Phonon drag and polarons are left out, and whether the crystal can be so doped or so heated isn't calculated.", "The remaining notes are on the crystal's structure and ground state.", "The gap in r²SCAN+rVV10 is typically 20 to 30% too narrow, by our tests."], "caution": "Some of these results are doubtful; see the notes after them.", "structure": {"cell": {"a": 5.082, "b": 4.487, "c": 7.329}, "sites": [["Se", "2a", 0, 0.1265, 0], ["Se", "2b", 0.5, 0.2542, 0.3788], ["O", "2a", 0, 0.2679, 0.205], ["O", "2b", 0.5, 0.3906, 0.9222], ["O", "4c", 0.2506, 0.1493, 0.5427]], "relaxed_in": "r²SCAN+rVV10", "starting_structure": "a calculated one from the Materials Project"}, "values": {"net_doping_per_cm3": [1e+18, 1e+19, 1e+20, 1e+21], "seebeck_coefficient_microvolt_per_K": {"300 K": [-622, -424, -233, -82], "600 K": [-725, -527, -331, -155], "900 K": [-788, -590, -393, -205]}, "seebeck_coefficient_with_scattering_by_density_of_states_microvolt_per_K": {"300 K": [-551, -355, -176, -14], "600 K": [-651, -452, -257, -73], "900 K": [-711, -513, -316, -125]}, "seebeck_coefficient_by_axis_microvolt_per_K": {"a": {"300 K": [-625, -427, -235, -77], "600 K": [-720, -522, -325, -147], "900 K": [-781, -582, -385, -196]}, "b": {"300 K": [-599, -402, -215, -90], "600 K": [-724, -526, -332, -164], "900 K": [-795, -597, -400, -215]}, "c": {"300 K": [-639, -442, -252, -121], "600 K": [-774, -576, -380, -206], "900 K": [-834, -636, -438, -247]}}, "conductivity_over_relaxation_time_1e18_per_ohm_m_s": {"300 K": [0.025, 0.25, 2.5, 21], "600 K": [0.019, 0.19, 1.8, 15], "900 K": [0.013, 0.13, 1.3, 11]}, "conductivity_over_relaxation_time_by_axis_1e18_per_ohm_m_s": {"a": {"300 K": [0.059, 0.59, 5.9, 49], "600 K": [0.044, 0.43, 4.3, 34], "900 K": [0.029, 0.29, 2.9, 25]}, "b": {"300 K": [0.012, 0.12, 1.1, 8.4], "600 K": [0.008, 0.08, 0.78, 6.4], "900 K": [0.0056, 0.056, 0.55, 4.9]}, "c": {"300 K": [0.0045, 0.045, 0.46, 4.9], "600 K": [0.0045, 0.045, 0.45, 4.4], "900 K": [0.0039, 0.039, 0.39, 3.7]}}, "fermi_level_above_the_conduction_band_bottom_eV": {"300 K": [-0.12, -0.06, 0.01, 0.12], "600 K": [-0.31, -0.19, -0.06, 0.08], "900 K": [-0.53, -0.35, -0.17, 0.02]}, "conductivity_mass_in_electron_masses": {"300 K": [1.1, 1.1, 1.1, 1.4], "600 K": [1.5, 1.5, 1.5, 1.9], "900 K": [2.2, 2.2, 2.2, 2.5]}, "seebeck_mass_in_electron_masses": {"300 K": [2.7, 2.7, 2.7, 2.9], "600 K": [3.0, 3.0, 3.0, 3.2], "900 K": [3.3, 3.3, 3.3, 3.3]}, "highest_power_factor_over_relaxation_time_1e10_W_per_m_K2_s": {"300 K": 16, "600 K": 36, "900 K": 46}, "doping_at_that_power_factor_per_cm3": {"300 K": 3e+20, "600 K": 9e+20, "900 K": 1e+21}, "seebeck_coefficient_at_that_power_factor_microvolt_per_K": {"300 K": -146, "600 K": -162, "900 K": -205}, "gap_of_these_bands_eV": 4.14}, "ground_state": {"method": "r²SCAN+rVV10", "program": "dft", "energy_above_hull_meV_per_atom": 0, "magnetic_order": "none"}, "notes_on_the_results": {"notes": ["The bands have a gap of 4.14 eV, against a gap of 4.17 eV without spin–orbit coupling.", "Within 0.3 eV of their bottom, the conduction bands have minima at a point near k = (0, 0.13, 0) (2 valleys, with one spin), at a point near k = (0, 0.13, 0) (2 valleys, with one spin, 0.03 eV higher), at the zone-boundary point k = (0, 0, 0.5) (one valley, 0.07 eV higher), at the zone-boundary point k = (0.5, 0.5, 0) (one valley, 0.11 eV higher) and further off at other points. Here k is in the reciprocal axes of the conventional cell. Valleys with a barrier of under 15 meV between them count as one. Where the coupling parts the spins, a valley that is named for a point may lie beside it.", "The highest power factor is sought among the dopings of 10¹⁷ to 10²¹ per cm³ that give the coefficient the carriers' own sign, and leave the Fermi level within 0.5 eV of the gap. At 900 K it is still rising at one of those limits."], "on_the_method": {"known_error": "In our only tests with gaps over 1 eV in r²SCAN, on three oxides and TiCoSb, whose gaps reach 2.2 eV, it fell short of all 14 measured coefficients, typically by a third."}}, "run_times": {"this_property": ["r²SCAN single point, 2 runs (12 atoms): 5 s (72 k-points) and 14 s (240 k-points) on 4 vCPUs.", "r²SCAN single point with band energies, 2 runs (12 atoms, 72 k-points): 13 s (bands at 91 k-points) and 14 s (bands at 21 k-points) on 4 vCPUs.", "r²SCAN+SOC single point with band energies, 3 runs (12 atoms, 72 k-points): from 23 s (bands at 54 k-points) to 29 s (bands at 157 k-points) on 16 vCPUs (AMD EPYC), summing to 79 s.", "BoltzTraP2, band interpolation and Boltzmann transport (12 atoms, 26 bands, 265 irreducible k-points): 8 s on 4 vCPUs (AMD EPYC).", "BoltzTraP2, band interpolation and search for valleys (12 atoms, 26 bands, 265 irreducible k-points): 4 s on 4 vCPUs (AMD EPYC).", "Together these used 25 vCPU-minutes."]}}